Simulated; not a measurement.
{"formula": "NaYbP2S6", "space_group": "P-1", "property": "electric field gradients and quadrupole couplings", "method": {"name": "r²SCAN+rVV10", "program": "dft", "known_error": "In our tests on 74 crystals, none a known magnet or with a U, 83 quadrupole couplings lay typically 10% from the measured ones, but small ones can be far off, and in four salts with nearly degenerate d orbitals Fe's Mössbauer splittings were mostly 1.6 to 3 times too large."}, "notes": ["The gradients are for atoms at rest. Vzz is the tensor's principal value of largest size. A coupling is the size of eQVzz/h, for the isotope's tabulated quadrupole moment Q (Stone, IAEA, INDC(NDS)-0833, 2021). A site's number counts its element's sites in the structure's order.", "Spin–orbit coupling is left out, which can move the gradients at and beside Yb. In our tests it moved some heavy elements' by next to nothing, and Bi's in Bi₂Se₃ by over half.", "The gradients are those of the magnetic state, whose order, uneven filling of the orbitals or slight distortion can give a site a gradient or an asymmetry that the structure's symmetry forbids. Where it makes a site's atoms differ, the largest is given. An NQR line leaves out the hyperfine field of that order, which would split it.", "The remaining notes are on the crystal's structure and ground state.", "r²SCAN binds trivalent Yb too weakly, by about 0.6 eV for each Yb atom beyond its usual error, and divalent YbCl₂ by 0.4, in our tests against measurement. It also puts Yb's filled 4f levels too high, which narrows the gap of a compound of divalent Yb or closes it."], "caution": "Some of these results are doubtful; see the notes after them.", "structure": {"cell": {"a": 6.693, "b": 7.261, "c": 9.741, "alpha": 88.62, "beta": 77.33, "gamma": 88.92}, "sites": [["Na", "2i", 0.0148, 0.3806, 0.2903], ["Yb", "2i", 0.4286, 0.1221, 0.7148], ["P", "2i", 0.2887, 0.0694, 0.0671], ["P", "2i", 0.4394, 0.3945, 0.4386], ["S", "2i", 0.1725, 0.0061, 0.2682], ["S", "2i", 0.1343, 0.2459, 0.9705], ["S", "2i", 0.1737, 0.3054, 0.5632], ["S", "2i", 0.3414, 0.8087, 0.5712], ["S", "2i", 0.3814, 0.8397, 0.9413], ["S", "2i", 0.4175, 0.5163, 0.2545]], "relaxed_in": "r²SCAN+rVV10", "starting_structure": "a calculated one from the Materials Project"}, "values": {"sites": {"Na": {"Vzz_1e21_V_per_m2": 0.96, "asymmetry": 0.27, "Vzz_axis": "towards a neighbouring S", "isotope": "23Na", "quadrupole_coupling_size_MHz": 2.43, "highest_NQR_line_MHz": 1.23}, "Yb": {"Vzz_1e21_V_per_m2": null}, "P1": {"Vzz_1e21_V_per_m2": 3.13, "asymmetry": 0.93}, "P2": {"Vzz_1e21_V_per_m2": 1.2, "asymmetry": 0.39}, "S1": {"Vzz_1e21_V_per_m2": 18.2, "asymmetry": 0.07, "isotope": "33S", "quadrupole_coupling_size_MHz": 30.5, "highest_NQR_line_MHz": 15.2}, "S2": {"Vzz_1e21_V_per_m2": 17.4, "asymmetry": 0.09, "isotope": "33S", "quadrupole_coupling_size_MHz": 29.1, "highest_NQR_line_MHz": 14.6}, "S3": {"Vzz_1e21_V_per_m2": 18.6, "asymmetry": 0.11, "isotope": "33S", "quadrupole_coupling_size_MHz": 31.2, "highest_NQR_line_MHz": 15.6}, "S4": {"Vzz_1e21_V_per_m2": 17.8, "asymmetry": 0.1, "isotope": "33S", "quadrupole_coupling_size_MHz": 29.9, "highest_NQR_line_MHz": 15.0}, "S5": {"Vzz_1e21_V_per_m2": -15.5, "asymmetry": 0.5, "isotope": "33S", "quadrupole_coupling_size_MHz": 26.1, "highest_NQR_line_MHz": 13.6}, "S6": {"Vzz_1e21_V_per_m2": 18.6, "asymmetry": 0.25, "isotope": "33S", "quadrupole_coupling_size_MHz": 31.3, "highest_NQR_line_MHz": 15.8}}}, "ground_state": {"method": "r²SCAN+rVV10", "program": "dft", "energy_above_hull_meV_per_atom": 50, "magnetic_order": "ferromagnetic", "kind_of_order_is_decided_in_this_method": false}, "notes_on_the_results": {"notes": ["In 10²¹ V/m², Vzz comes out as −6.18 (asymmetry 0.38) at Yb. That isn't given as a value, since the f shell may be partly filled, and this calculation can't be relied on for which of its orbitals are filled.", "At P1, P2, S1, S2, S3, S4, S5 and S6, a coarser mesh of k-points may change the gradient by up to a quarter, or by 0.04 × 10²¹ V/m² where it is small.", "Where the asymmetry is near 1, Vzz's sign and axis say little.", "The remaining notes are on the crystal's structure and ground state.", "The crystal's relaxation moved far from the starting structure.", "The crystal lies 50 meV per atom above another structure of this formula, a measured one (COD 1526108) in space group P-1 too but with its atoms arranged differently.", "The magnetic order is undecided, since the lowest states are too close to rank with confidence. DFT often gives a metal weak moments that the real one lacks, so this one's may not be real.", "Spin–orbit coupling takes the ground state's density of states at the Fermi level from 0.52 to 0.89 per eV per atom. So large a change may come from a sharp peak, and is then unreliable."]}, "run_times": {"this_property": ["r²SCAN+rVV10 single point with electric field gradients, 2 runs (20 atoms, spin-polarised): 9.9 min (420 k-points) and 13 min (192 k-points) on 32 vCPUs.", "r²SCAN+rVV10 single point with electric field gradients, with its SCF unconverged (20 atoms, 192 k-points, spin-polarised): 7.3 min on 16 vCPUs (AMD EPYC).", "Together these used 14 vCPU-hours."]}}